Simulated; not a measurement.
{"formula": "CaAgTi(PO4)3", "space_group": "R3c", "property": "orbital make-up of the electronic states", "method": {"name": "r²SCAN, with Löwdin's projections of the states", "program": "our DFT code", "known_error": "In our tests on 61 crystals, our DFT code and VASP agreed within 0.05 eV on a centre and 1 point on a share nine times in ten, but another choice of orbitals often changes a share by 10 to 60% of itself, and typically moves a centre by 0.1 eV, or by 0.3 for an early metal's d and 0.7 for a metal's p."}, "notes": ["Our DFT code projects the states on free atoms' orbitals, made orthogonal by Löwdin's method, and our own script averages over energy, so counts and shares are approximate.", "A shell's centre is the mean energy of the middle 80% of its filled states, over all its element's atoms, and its marks are the means around their 10% and 90% points. Its count includes its share of the bonds, so a formally empty shell has one too.", "What a shell has below the lowest energy that is counted, as in the 2s bands of N, O and F, is left out, so its count can be short.", "Energies are from the valence-band top, and states are counted down to −12 eV. A shell may have gaps between its marks, so its centre is a mean and needn't be a level. Weight in a distant band can pull a mark far out, and the centre too.", "The shares of the highest filled and the lowest empty state are means over any states that are degenerate with them. Those within 0.3 eV can differ, since a flatter band nearby can outweigh that state.", "The rest of the states lies in shells that aren't named, such as most elements' outer s, or in no orbital, as between the atoms. Most metals' empty p shells aren't projected on, so their neighbours' counts and shares take in part of that weight.", "The empty d shell of Ca is projected on for the shares, and not for the counts.", "The d shell of Ca is wide enough to take in part of the neighbours' states, so its weight in the filled states can be too high.", "The remaining notes are on the crystal's structure and ground state.", "r²SCAN can choose the wrong magnetic order, or give one to a crystal that really has none."], "caution": "The crystal's structure or ground state is in some doubt; see the notes after the results.", "structure": {"cell": {"a": 8.716, "c": 21.679}, "sites": [["Ag", "6a", 0, 0, 0.0012], ["Ca", "6a", 0, 0, 0.1462], ["Ti", "6a", 0, 0, 0.2978], ["P", "18b", 0.008, 0.2993, 0.4007], ["O", "18b", 0.0005, 0.1854, 0.0665], ["O", "18b", 0.0138, 0.1918, 0.3444], ["O", "18b", 0.1281, 0.444, 0.1284], ["O", "18b", 0.1841, 0.4786, 0.3996]], "relaxed_in": "r²SCAN", "starting_structure": "a calculated one from the Materials Project"}, "values": {"filled_shells": {"Ag 4d": {"electrons_per_atom": 9.0, "centre_eV": -3.78, "lower_mark_eV": -6.6, "upper_mark_eV": -1.0}, "Ti 3d": {"electrons_per_atom": 1.9, "centre_eV": -4.55, "lower_mark_eV": -7.9, "upper_mark_eV": -1.8}, "P 3p": {"electrons_per_atom": 1.0, "centre_eV": -5.59, "lower_mark_eV": -7.0, "upper_mark_eV": -2.8}, "O 2p": {"electrons_per_atom": 5.0, "centre_eV": -3.43, "lower_mark_eV": -7.1, "upper_mark_eV": -1.0}}, "shares_within_0.3_eV_of_the_valence_band_top_percent": {"O 2p": 65, "Ag 4d": 28, "P 3p": 1, "the rest": 5}, "shares_within_0.3_eV_of_the_conduction_band_bottom_percent": {"O 2p": 52, "Ag 4d": 40, "P 3p": 1, "the rest": 6}, "shares_of_the_highest_filled_state_percent": {"O 2p": 68, "Ag 4d": 26, "P 3p": 1, "the rest": 4}, "shares_of_the_lowest_empty_state_percent": {"O 2p": 49, "Ag 4d": 42, "P 3p": 2, "the rest": 7}}, "ground_state": {"method": "r²SCAN", "program": "our DFT code", "energy_above_hull_meV_per_atom": 100, "magnetic_order": "antiferromagnetic", "kind_of_order_is_decided_in_this_method": false}, "notes_on_the_results": {"notes": ["The remaining notes are on the crystal's structure and ground state.", "The magnetic order is undecided, since the states that were compared may fill their orbitals differently.", "Without a U, the gap in r²SCAN of a compound with moments on an open d shell can be several times too narrow."]}, "run_times": {"this_property": ["Our DFT code, r²SCAN single point with density of states, 2 runs (36 atoms, 5×5×5 k-mesh, 9×9×9 k-mesh for the density of states, spin-polarised): 15 to 18 min each on 16 vCPUs (AMD EPYC).", "Of these, the runs added for the analysis of the shells (methods run: r²SCAN) used 4.9 vCPU-hours.", "Of these, the runs added for the analysis of the band edges (methods run: r²SCAN) used 3.9 vCPU-hours.", "A calculation may also rest on runs that weren't added for it."]}}